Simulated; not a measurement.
{"formula": "RbTl2ZrI8", "space_group": "P-1", "property": "Bader charges", "method": {"name": "r²SCAN+rVV10, with Bader's analysis of the density", "program": "our DFT code", "known_error": "In our tests on over 100 crystals, our DFT code's and VASP's mean charges of an element differed by 0.01 e in the median, and by about 0.3 e at most, in perchlorates, where our DFT code's match a calculation with all the electrons."}, "notes": ["Sites are numbered by element in the order of the structure's list, and are given only where an element's atoms differ by 0.05 e or more.", "A Bader charge is not an oxidation state: in a salt it's usually smaller, and in an alloy it also counts how the atoms share the space.", "Our own script averages the atoms' charges, and gives any maximum of the density on a bond between two like atoms of a non-metal or metalloid to those atoms.", "Electrons between the atoms, as in an electride, count as an atom's unless the density has a maximum there.", "The values leave out spin–orbit coupling."], "caution": "The crystal's structure or ground state is in some doubt; see the notes after the results.", "structure": {"cell": {"a": 6.546, "b": 7.849, "c": 9.882, "alpha": 90.02, "beta": 70.82, "gamma": 90.81}, "sites": [["Rb", "1a", 0, 0, 0], ["Tl", "2i", 0.3122, 0.5128, 0.3186], ["Zr", "1b", 0, 0, 0.5], ["I", "2i", 0.1889, 0.2559, 0.6288], ["I", "2i", 0.1768, 0.7498, 0.6367], ["I", "2i", 0.2495, 0.5004, -0.0051], ["I", "2i", 0.3702, 0.9943, 0.2414]], "relaxed_in": "r²SCAN+rVV10", "starting_structure": "a calculated one from the Alexandria database"}, "values": {"mean_charges_e": {"Rb": 0.87, "Tl": 0.63, "Zr": 2.03, "I": -0.52}, "charges_of_unlike_sites_e": {"I1": -0.57, "I2": -0.57, "I3": -0.33, "I4": -0.61}, "mean_basin_volumes_Å3": {"Rb": 32.1, "Tl": 31.3, "Zr": 14.2, "I": 46.3}}, "ground_state": {"method": "r²SCAN+rVV10", "program": "our DFT code", "energy_above_hull_meV_per_atom": 30, "magnetic_order": "none"}, "notes_on_the_results": {"notes": ["The remaining notes are on the crystal's structure and ground state.", "In our runs, under 1% of the halogen-rich crystals that began from a measured structure were metals without moments. So the real crystal may distort, split its valences or take moments, and have a gap, though HSE06 seldom opened one in such a metal's own structure."]}, "run_times": {"this_property": ["Our DFT code, r²SCAN+rVV10 single point with Bader charges (12 atoms, 224 k-points): 38 s on 16 vCPUs (Intel Xeon)."]}}